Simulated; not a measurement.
{"formula": "HgFe2Cl8", "space_group": "C2/m", "property": "magnetic ground state among collinear orders", "method": {"name": "r²SCAN+U+rVV10 (U = 2.5 eV on Fe)", "program": "dft", "known_error": "On oxides and halides with a U in our tests, it told rightly whether a magnet has a net moment or is an antiferromagnet in 158 of 184, missed measured ordered moments by 0.3 μB on average, and gave an order to 10 of 11 that really have none. Its competing phases and elements may have used any of our builds. Put on one zero, their energies agreed within 0.13 meV per atom in nine of ten, but about one magnetic run in fifty ended in another state."}, "notes": ["The moments are spins alone, and a site's is that within a sphere whose radius is about 0.4 of its atom's shortest bond.", "A label such as Cl1 counts that element's sites, in the structure's order.", "The values with spin–orbit coupling rest on a further run, with no atom moved and the spins started along c. All the others leave it out.", "In our tests on five chlorides and bromides, the gap in r²SCAN with a U was up to 1.5 eV too narrow."], "caution": "Some of these results are doubtful; see the notes after them.", "values": {"magnetic_order": "antiferromagnetic", "kind_of_order_is_decided_in_this_method": true, "net_moment_μB_per_formula_unit": 0.0, "site_moments_μB": {"Fe": [3.86, -3.86], "Cl1": [0.12, -0.12], "Cl2": [0.19, -0.19], "Cl3": [0.12, -0.12]}, "with_spin_orbit": {"sizes_of_spin_moments_μB": {"Fe": 3.85, "Cl": 0.14}}, "without_it_on_the_same_k_points": {"sizes_of_spin_moments_μB": {"Fe": 3.86, "Cl": 0.14}}, "list_of_orders": [{"order": "the ground state's order (spins opposed in none of the Fe–Fe pairs at 4.47 Å, all at 4.81 Å, all at 6.05 Å and all at 6.15 Å)", "energy_meV_per_magnetic_atom": -8.7}, {"order": "spins opposed in all of the Fe–Fe pairs at 4.47 Å, all at 4.81 Å, all at 6.05 Å and none at 6.15 Å", "energy_meV_per_magnetic_atom": -7.7}, {"order": "spins opposed in all of the Fe–Fe pairs at 4.47 Å, none at 4.81 Å, all at 6.05 Å and none at 6.15 Å", "energy_meV_per_magnetic_atom": -7.7}, {"order": "spins opposed in half of the Fe–Fe pairs at 4.47 Å, all at 4.81 Å, half at 6.05 Å and none at 6.15 Å", "energy_meV_per_magnetic_atom": -6.9}, {"order": "parallel spins", "energy_meV_per_magnetic_atom": 0}]}, "structure": {"cell": {"a": 12.952, "b": 7.408, "c": 6.155, "beta": 95.43}, "sites": [["Hg", "2a", 0, 0, 0], ["Fe", "4i", 0.181, 0, 0.6303], ["Cl", "4i", 0.1769, 0, 0.2674], ["Cl", "4i", 0.3417, 0, 0.7554], ["Cl", "8j", 0.0918, 0.2348, 0.7483]], "relaxed_in": "r²SCAN+U+rVV10 (U = 2.5 eV on Fe)", "starting_structure": "a calculated one from the Alexandria database"}, "ground_state": {"method": "r²SCAN+U+rVV10", "program": "dft", "energy_above_hull_meV_per_atom": 71}, "notes_on_the_results": {"notes": ["By their coarse meshes of k-points, the list's energies can be several meV off.", "The crystal's relaxation moved far from the starting structure.", "Spins are parallel out to 4.48 Å, and opposed in all of the Fe–Fe pairs at 4.81 Å and in all at 6.01 Å.", "This is the lowest state found from 18 collinear starts. The list's distances and energies, per Fe, are from rougher runs with fewer k-points, on the structure relaxed from parallel spins. With the two compared states relaxed and with the full k-points, this state lies 9.1 meV per Fe below parallel spins. The list leaves out further states, from −6.5 up."]}}